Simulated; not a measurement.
{"formula": "CaMnTi2O6", "space_group": "P4_2mc", "property": "magnetic ground state among collinear orders", "method": {"name": "r²SCAN+U (U = 1.7 eV on Mn and 1.4 eV on Ti)", "program": "dft", "known_error": "On oxides and halides with a U in our tests, it told rightly whether a magnet has a net moment or is an antiferromagnet in 158 of 184, missed measured ordered moments by 0.3 μB on average, and gave an order to 10 of 11 that really have none. Its competing phases and elements may have used one too. Put on one zero, their energies agreed within 0.13 meV per atom in nine of ten, but about one magnetic run in fifty ended in another state."}, "notes": ["The moments are spins alone, and a site's is that within a sphere whose radius is about 0.4 of its atom's shortest bond.", "A label such as Mn1 counts that element's sites, in the structure's order.", "The measured crystal that matches it was made under high pressure, and may be only metastable at normal pressure.", "In our tests on oxides of divalent Mn or Ni, the gap in r²SCAN with a U was mostly too narrow, by up to 1.8 eV."], "caution": "Some of these results are doubtful; see the notes after them.", "structure": {"cell": {"a": 7.526, "c": 7.628}, "sites": [["Ca", "2a", 0, 0, 0], ["Ca", "2b", 0.5, 0.5, 0.0525], ["Mn", "2c", 0, 0.5, 0.0225], ["Mn", "2c", 0, 0.5, 0.5809], ["Ti", "8f", 0.245, 0.2574, 0.285], ["O", "4d", 0.1943, 0, 0.7371], ["O", "4d", 0.2977, 0, 0.3314], ["O", "4e", 0.2093, 0.5, 0.2023], ["O", "4e", 0.3052, 0.5, 0.8063], ["O", "8f", 0.1975, 0.3026, 0.5208]], "relaxed_in": "r²SCAN+U (U = 1.7 eV on Mn and 1.4 eV on Ti)", "starting_structure": "a measured one from the Crystallography Open Database"}, "values": {"magnetic_order": "antiferromagnetic", "kind_of_order_is_decided_in_this_method": true, "net_moment_μB_per_formula_unit": 0.0, "site_moments_μB": {"Mn1": [4.14, -4.14], "Mn2": [4.21, -4.21], "O2": [0.04, -0.04]}, "list_of_orders": [{"order": "the ground state's order (spins opposed in none of the Mn1–Mn2 pairs at 3.37 Å, none at 4.26 Å, all at 5.34 Å and all of the Mn1–Mn1 pairs at 6.55 Å)", "energy_meV_per_magnetic_atom": -5.1}, {"order": "spins opposed in none of the Mn1–Mn2 pairs at 3.37 Å, all at 4.26 Å, half at 5.34 Å and half of the Mn1–Mn1 pairs at 6.55 Å", "energy_meV_per_magnetic_atom": -3.1}, {"order": "spins opposed in none of the Mn1–Mn2 pairs at 3.37 Å, none at 4.26 Å, half at 5.34 Å and half of the Mn1–Mn1 pairs at 6.55 Å", "energy_meV_per_magnetic_atom": -2.8}, {"order": "spins opposed in all of the Mn1–Mn2 pairs at 3.37 Å, all at 4.26 Å, all at 5.34 Å and none of the Mn1–Mn1 pairs at 6.55 Å", "energy_meV_per_magnetic_atom": -2.6}, {"order": "parallel spins", "energy_meV_per_magnetic_atom": 0}]}, "ground_state": {"method": "r²SCAN+U", "program": "dft", "energy_above_hull_meV_per_atom": 14}, "notes_on_the_results": {"notes": ["By their coarse meshes of k-points, the list's energies can be several meV off.", "Spins are parallel out to 4.26 Å, and opposed in all of the Mn1–Mn2 pairs at 5.34 Å and in all of the Mn1–Mn1 pairs at 6.55 Å. The spins form alternating (100) layers, 3.8 Å apart.", "This is the lowest state found from ten collinear starts. The list's distances and energies, per Mn, are from rougher runs with fewer k-points, on the structure relaxed from parallel spins. With the full k-points, and relaxed only where that promised a gain, this state lies 5.1 meV per Mn below parallel spins. Relaxing this order promised next to no gain, so its structure is the one to which the parallel start relaxed. The list leaves out further states, from −1.6 up."]}}